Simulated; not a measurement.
{"formula": "CoZrF6", "space_group": "R-3", "property": "magnetic ordering temperature, exchange couplings and magnons", "method": {"name": "r²SCAN+U (U = 2.3 eV on Co) fit to collinear orders' energies, with a classical Monte Carlo", "program": "The DFT code and UppASD 6.0.2", "known_error": "On oxides and fluorides with a U it was mostly too low, and came within a quarter of the measured ordering temperature for 7 of 9 in our first test but only 1 of 11 in a second, where it gave 0.1 to 2 times the measured one, and it was far too high for a ferromagnetic iodide."}, "notes": ["The couplings are from the energies of collinear orders, with the relaxed crystal held. 12 runs were made, in cells of up to 32 atoms. The k-meshes have 24 to 49 points.", "The magnons are from linear spin-wave theory without anisotropy.", "The Curie–Weiss temperature is much rougher than an ordering temperature, and can have the wrong sign where couplings compete.", "A coupling's neighbours are the number of such pairs that an atom of its first site has, on average.", "With the same couplings, quantum spins S would have mean-field and Curie–Weiss temperatures (S + 1)/S times as large as these classical ones.", "With a U the couplings and magnons may still be too strong. Classical spins order too low, which can hide that in the temperature.", "The remaining notes are on the crystal's structure and ground state.", "In our tests on five chlorides and bromides, the gap in r²SCAN with a U was up to 1.5 eV too narrow. We have tested no fluoride, whose gap may be several eV too narrow.", "r²SCAN+U can choose the wrong magnetic order, or give one to a crystal that really has none."], "caution": "The crystal's structure or ground state is in some doubt; see the notes after the results.", "structure": {"cell": {"a": 5.483, "c": 13.909}, "sites": [["Co", "3a", 0, 0, 0], ["Zr", "3b", 0, 0, 0.5], ["F", "18f", -0.0773, 0.2589, 0.9169]], "relaxed_in": "r²SCAN+U (U = 2.3 eV on Co)", "starting_structure": "a calculated one from the Open Quantum Materials Database"}, "values": {"neel_temperature_K": 2.7, "mean_field_temperature_K": 3.5, "curie_weiss_temperature_K": -4.5, "model_keeps_the_order": true, "magnon_bandwidth_meV": 0.69, "fastest_magnon_speed_km_per_s": 0.47, "mean_spins_with_what_they_induce_μB": {"Co": 3.0}, "chief_couplings": [{"pair": "Co–Co", "distance_Å": 5.48, "neighbours": 6, "spins": "67% opposed", "J_meV": -0.03}, {"pair": "Co–Co", "distance_Å": 5.61, "neighbours": 6, "spins": "33% opposed", "J_meV": -0.02}, {"pair": "Co–Co", "distance_Å": 7.85, "neighbours": 6, "spins": "opposed", "J_meV": -0.15}]}, "ground_state": {"method": "r²SCAN+U", "program": "dft", "energy_above_hull_meV_per_atom": 21, "magnetic_order": "antiferromagnetic"}, "notes_on_the_results": {"notes": ["They are fitted to E = −Σ J e·e over pairs of unit vectors, so a positive J favours parallel spins. There are 3 couplings, out to 7.8 Å, which take in those of longer bonds. The fit misses the energies by 0.00 meV per spin, where those energies span 1.0 meV per spin.", "All of one atom's couplings add up to: Co +0.92 meV. In such a sum each counts as positive where it favours this order. In the model, parallel spins lie 1.0 meV per spin above this order, with the structure held.", "In the model this order is stable against every small turn, so no spiral, canting or other order lies lower.", "The remaining notes are on the crystal's structure and ground state.", "The crystal's relaxation moved far from the starting structure."]}, "run_times": {"this_property": ["r²SCAN+U single point, 8 runs (spin-polarised): from 10 s (32 atoms, 24 k-points) to 32 s (32 atoms, 3×3×3 k-mesh) on 16 vCPUs, summing to 2.7 min.", "r²SCAN+U single point, 4 runs (16 atoms, spin-polarised): from 24 s (49 k-points) to 41 s (36 k-points) on 4 vCPUs (Intel Xeon), summing to 2.2 min.", "UppASD, classical Heisenberg Monte Carlo temperature scan with the model's ground state and spin waves (2 spins and 18 couplings per cell, supercells of some thousands of spins): 22 s on 16 vCPUs (AMD EPYC).", "Together these used 58 vCPU-minutes."]}}